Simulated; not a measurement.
{"formula": "BiScO3", "space_group": "C2/c", "property": "shifts of the vibrations at Γ with pressure", "method": {"name": "harmonic modes at Γ, from force constants by perturbation theory in r²SCAN, in cells with 2% less and more volume, with the shape and atoms relaxed", "program": "The DFT code, with our own scripts for the modes and their slopes", "known_error": "In our tests on 14 insulators without moments, half of 62 measured slopes, all under 10 cm⁻¹ per GPa, were met within 0.4, and nine in ten within 1.1."}, "notes": ["A Grüneisen parameter is −d ln ν/d ln V, and a slope is that times the frequency over the bulk modulus, both at zero pressure and 0 K.", "Under 50 cm⁻¹ neither a Grüneisen parameter nor a slope counts as a value, since a small error in the forces can change them much.", "In our tests, two codes' Grüneisen parameters differed by up to 0.15 for lines above 170 cm⁻¹, and mostly by up to 0.4 for those from 90 to 150, and none under 90 was compared. For a line near 90 cm⁻¹ that pressure softens fast, they were −5.9 and −4.4.", "Polar modes are taken at their transverse frequencies.", "The cell's angles change too, so the axes' changes needn't add up to the volume's.", "The vibrations are calculated without spin–orbit coupling, which can shift them with such heavy atoms.", "The remaining notes are on the crystal's structure and ground state.", "With spin–orbit coupling a gap in r²SCAN is usually too narrow, so it needn't be nearer the real one than the gap without."], "structure": {"cell": {"a": 9.889, "b": 5.834, "c": 10.063, "beta": 108.47}, "sites": [["Bi", "8f", 0.1354, 0.1826, 0.6337], ["Sc", "4c", 0.25, 0.25, 0], ["Sc", "4e", 0, 0.2479, 0.25], ["O", "8f", 0.0809, 0.182, 0.082], ["O", "8f", 0.1474, 0.0317, 0.8344], ["O", "8f", 0.1602, 0.4642, 0.3673]], "relaxed_in": "r²SCAN", "starting_structure": "a calculated one from the Materials Project"}, "values": {"highest_mode_slope_cm-1_per_GPa": 7.1, "highest_mode_gruneisen_parameter": 1.02, "least_gruneisen_parameter_of_modes_from_50_cm-1": -3.5, "modes": [{"frequency_cm-1": 49, "symmetry": "Bg", "allowed_in": "Raman", "gruneisen_parameter": null, "slope_cm-1_per_GPa": null, "kinetic_energy_and_motion": "Bi 76%, O 21%"}, {"frequency_cm-1": 55, "symmetry": "Ag", "allowed_in": "Raman", "gruneisen_parameter": 0.4, "slope_cm-1_per_GPa": 0.2, "kinetic_energy_and_motion": "Bi 80%"}, {"frequency_cm-1": 56, "symmetry": "Bu", "allowed_in": "infrared", "gruneisen_parameter": -3.5, "slope_cm-1_per_GPa": -2.1, "kinetic_energy_and_motion": "O 51%, Bi 39%"}, {"frequency_cm-1": 64, "symmetry": "Au", "allowed_in": "infrared", "gruneisen_parameter": 0.5, "slope_cm-1_per_GPa": 0.4, "kinetic_energy_and_motion": "Bi 92%"}, {"frequency_cm-1": 76, "symmetry": "Au", "allowed_in": "infrared", "gruneisen_parameter": 0.9, "slope_cm-1_per_GPa": 0.7, "kinetic_energy_and_motion": "Bi 90%"}, {"frequency_cm-1": 77, "symmetry": "Bu", "allowed_in": "infrared", "gruneisen_parameter": 0.6, "slope_cm-1_per_GPa": 0.5, "kinetic_energy_and_motion": "Bi 58%, O 28%"}, {"frequency_cm-1": 91, "symmetry": "Ag", "allowed_in": "Raman", "gruneisen_parameter": 1.6, "slope_cm-1_per_GPa": 1.6, "kinetic_energy_and_motion": "Bi 93%"}, {"frequency_cm-1": 97, "symmetry": "Bg", "allowed_in": "Raman", "gruneisen_parameter": 1.2, "slope_cm-1_per_GPa": 1.3, "kinetic_energy_and_motion": "Bi 93%"}, {"frequency_cm-1": 103, "symmetry": "Bg", "allowed_in": "Raman", "gruneisen_parameter": 0.1, "slope_cm-1_per_GPa": 0.1, "kinetic_energy_and_motion": "Bi 88%"}, {"frequency_cm-1": 115, "symmetry": "Ag", "allowed_in": "Raman", "gruneisen_parameter": 0.6, "slope_cm-1_per_GPa": 0.8, "kinetic_energy_and_motion": "Bi 97%"}, {"frequency_cm-1": 121, "symmetry": "Au", "allowed_in": "infrared", "gruneisen_parameter": 0.2, "slope_cm-1_per_GPa": 0.3, "kinetic_energy_and_motion": "O 61%, Sc 29%"}, {"frequency_cm-1": 125, "symmetry": "Bg", "allowed_in": "Raman", "gruneisen_parameter": -1.4, "slope_cm-1_per_GPa": -1.9, "kinetic_energy_and_motion": "O 80%, Bi 16%"}, {"frequency_cm-1": 159, "symmetry": "Bu", "allowed_in": "infrared", "gruneisen_parameter": 1.3, "slope_cm-1_per_GPa": 2.1, "kinetic_energy_and_motion": "Sc 34%, O 34%, Bi 31%"}, {"frequency_cm-1": 206, "symmetry": "Ag", "allowed_in": "Raman", "gruneisen_parameter": 0.48, "slope_cm-1_per_GPa": 1.0, "kinetic_energy_and_motion": "O 82%"}, {"frequency_cm-1": 209, "symmetry": "Au", "allowed_in": "infrared", "gruneisen_parameter": 0.54, "slope_cm-1_per_GPa": 1.2, "kinetic_energy_and_motion": "O 68%, Sc 32%"}, {"frequency_cm-1": 213, "symmetry": "Au", "allowed_in": "infrared", "gruneisen_parameter": 1.09, "slope_cm-1_per_GPa": 2.5, "kinetic_energy_and_motion": "Sc 44%, O 44%"}, {"frequency_cm-1": 222, "symmetry": "Bu", "allowed_in": "infrared", "gruneisen_parameter": 0.73, "slope_cm-1_per_GPa": 1.7, "kinetic_energy_and_motion": "O 64%, Sc 28%"}, {"frequency_cm-1": 235, "symmetry": "Bu", "allowed_in": "infrared", "gruneisen_parameter": 0.35, "slope_cm-1_per_GPa": 0.9, "kinetic_energy_and_motion": "O 58%, Sc 39%"}, {"frequency_cm-1": 238, "symmetry": "Bg", "allowed_in": "Raman", "gruneisen_parameter": 1.24, "slope_cm-1_per_GPa": 3.1, "kinetic_energy_and_motion": "Sc 50%, O 44%"}, {"frequency_cm-1": 247, "symmetry": "Bu", "allowed_in": "infrared", "gruneisen_parameter": 1.09, "slope_cm-1_per_GPa": 2.9, "kinetic_energy_and_motion": "O 49%, Sc 44%"}, {"frequency_cm-1": 259, "symmetry": "Ag", "allowed_in": "Raman", "gruneisen_parameter": 0.33, "slope_cm-1_per_GPa": 0.9, "kinetic_energy_and_motion": "O 79%, Sc 18%"}, {"frequency_cm-1": 261, "symmetry": "Bg", "allowed_in": "Raman", "gruneisen_parameter": 0.47, "slope_cm-1_per_GPa": 1.3, "kinetic_energy_and_motion": "O 66%, Sc 32%"}, {"frequency_cm-1": 274, "symmetry": "Au", "allowed_in": "infrared", "gruneisen_parameter": 0.82, "slope_cm-1_per_GPa": 2.4, "kinetic_energy_and_motion": "O 59%, Sc 38%"}, {"frequency_cm-1": 284, "symmetry": "Ag", "allowed_in": "Raman", "gruneisen_parameter": 0.77, "slope_cm-1_per_GPa": 2.3, "kinetic_energy_and_motion": "Sc 58%, O 34%"}, {"frequency_cm-1": 285, "symmetry": "Bu", "allowed_in": "infrared", "gruneisen_parameter": 0.97, "slope_cm-1_per_GPa": 2.9, "kinetic_energy_and_motion": "Sc 73%, O 26%"}, {"frequency_cm-1": 285, "symmetry": "Au", "allowed_in": "infrared", "gruneisen_parameter": 1.03, "slope_cm-1_per_GPa": 3.1, "kinetic_energy_and_motion": "Sc 80%, O 17%"}, {"frequency_cm-1": 297, "symmetry": "Bg", "allowed_in": "Raman", "gruneisen_parameter": 0.61, "slope_cm-1_per_GPa": 1.9, "kinetic_energy_and_motion": "O 50%, Sc 40%"}, {"frequency_cm-1": 304, "symmetry": "Bg", "allowed_in": "Raman", "gruneisen_parameter": 1.75, "slope_cm-1_per_GPa": 5.7, "kinetic_energy_and_motion": "O 56%, Sc 42%"}, {"frequency_cm-1": 310, "symmetry": "Bu", "allowed_in": "infrared", "gruneisen_parameter": 1.35, "slope_cm-1_per_GPa": 4.5, "kinetic_energy_and_motion": "Sc 59%, O 40%; stretches Sc–O"}, {"frequency_cm-1": 325, "symmetry": "Au", "allowed_in": "infrared", "gruneisen_parameter": 1.25, "slope_cm-1_per_GPa": 4.3, "kinetic_energy_and_motion": "Sc 76%, O 22%"}, {"frequency_cm-1": 331, "symmetry": "Bu", "allowed_in": "infrared", "gruneisen_parameter": 1.14, "slope_cm-1_per_GPa": 4.0, "kinetic_energy_and_motion": "Sc 78%, O 18%; stretches Sc–O"}, {"frequency_cm-1": 332, "symmetry": "Au", "allowed_in": "infrared", "gruneisen_parameter": 0.09, "slope_cm-1_per_GPa": 0.3, "kinetic_energy_and_motion": "O 58%, Sc 34%"}, {"frequency_cm-1": 353, "symmetry": "Bu", "allowed_in": "infrared", "gruneisen_parameter": -0.04, "slope_cm-1_per_GPa": -0.2, "kinetic_energy_and_motion": "O 59%, Sc 37%; stretches Bi–O"}, {"frequency_cm-1": 354, "symmetry": "Bg", "allowed_in": "Raman", "gruneisen_parameter": 0.23, "slope_cm-1_per_GPa": 0.8, "kinetic_energy_and_motion": "O 97%; stretches Bi–O"}, {"frequency_cm-1": 361, "symmetry": "Ag", "allowed_in": "Raman", "gruneisen_parameter": 0.22, "slope_cm-1_per_GPa": 0.8, "kinetic_energy_and_motion": "O 97%; stretches Bi–O"}, {"frequency_cm-1": 364, "symmetry": "Au", "allowed_in": "infrared", "gruneisen_parameter": -0.99, "slope_cm-1_per_GPa": -3.8, "kinetic_energy_and_motion": "O 88%; stretches Bi–O"}, {"frequency_cm-1": 369, "symmetry": "Bu", "allowed_in": "infrared", "gruneisen_parameter": -0.47, "slope_cm-1_per_GPa": -1.8, "kinetic_energy_and_motion": "O 70%, Sc 28%; stretches Bi–O"}, {"frequency_cm-1": 371, "symmetry": "Ag", "allowed_in": "Raman", "gruneisen_parameter": 0.56, "slope_cm-1_per_GPa": 2.2, "kinetic_energy_and_motion": "O 99%; stretches Bi–O"}, {"frequency_cm-1": 400, "symmetry": "Ag", "allowed_in": "Raman", "gruneisen_parameter": 0.98, "slope_cm-1_per_GPa": 4.2, "kinetic_energy_and_motion": "O 92%; stretches Sc–O and Bi–O"}, {"frequency_cm-1": 406, "symmetry": "Au", "allowed_in": "infrared", "gruneisen_parameter": -0.35, "slope_cm-1_per_GPa": -1.5, "kinetic_energy_and_motion": "O 84%; stretches Bi–O"}, {"frequency_cm-1": 420, "symmetry": "Bg", "allowed_in": "Raman", "gruneisen_parameter": 0.01, "slope_cm-1_per_GPa": 0.1, "kinetic_energy_and_motion": "O 94%; stretches Bi–O"}, {"frequency_cm-1": 423, "symmetry": "Au", "allowed_in": "infrared", "gruneisen_parameter": 1.65, "slope_cm-1_per_GPa": 7.4, "kinetic_energy_and_motion": "O 92%; stretches Sc–O"}, {"frequency_cm-1": 424, "symmetry": "Bu", "allowed_in": "infrared", "gruneisen_parameter": 1.89, "slope_cm-1_per_GPa": 8.5, "kinetic_energy_and_motion": "O 85%, Sc 15%; stretches Sc–O"}, {"frequency_cm-1": 432, "symmetry": "Ag", "allowed_in": "Raman", "gruneisen_parameter": 0.55, "slope_cm-1_per_GPa": 2.5, "kinetic_energy_and_motion": "O 99%; stretches Bi–O and Sc–O"}, {"frequency_cm-1": 441, "symmetry": "Au", "allowed_in": "infrared", "gruneisen_parameter": 1.88, "slope_cm-1_per_GPa": 8.8, "kinetic_energy_and_motion": "O 93%; stretches Sc–O"}, {"frequency_cm-1": 457, "symmetry": "Ag", "allowed_in": "Raman", "gruneisen_parameter": 1.21, "slope_cm-1_per_GPa": 5.8, "kinetic_energy_and_motion": "O 96%; stretches Sc–O"}, {"frequency_cm-1": 460, "symmetry": "Bg", "allowed_in": "Raman", "gruneisen_parameter": 1.2, "slope_cm-1_per_GPa": 5.8, "kinetic_energy_and_motion": "O 96%; stretches Sc–O"}, {"frequency_cm-1": 464, "symmetry": "Bu", "allowed_in": "infrared", "gruneisen_parameter": 1.0, "slope_cm-1_per_GPa": 4.9, "kinetic_energy_and_motion": "O 91%; stretches Sc–O"}, {"frequency_cm-1": 490, "symmetry": "Bg", "allowed_in": "Raman", "gruneisen_parameter": 1.43, "slope_cm-1_per_GPa": 7.4, "kinetic_energy_and_motion": "O 96%; stretches Sc–O"}, {"frequency_cm-1": 507, "symmetry": "Bu", "allowed_in": "infrared", "gruneisen_parameter": 1.16, "slope_cm-1_per_GPa": 6.2, "kinetic_energy_and_motion": "O 96%; stretches Sc–O"}, {"frequency_cm-1": 512, "symmetry": "Ag", "allowed_in": "Raman", "gruneisen_parameter": 0.75, "slope_cm-1_per_GPa": 4.1, "kinetic_energy_and_motion": "O 98%; stretches Sc–O"}, {"frequency_cm-1": 525, "symmetry": "Bg", "allowed_in": "Raman", "gruneisen_parameter": 0.64, "slope_cm-1_per_GPa": 3.5, "kinetic_energy_and_motion": "O 98%; stretches Bi–O and Sc–O"}, {"frequency_cm-1": 526, "symmetry": "Bu", "allowed_in": "infrared", "gruneisen_parameter": 0.86, "slope_cm-1_per_GPa": 4.8, "kinetic_energy_and_motion": "O 98%; stretches Sc–O and Bi–O"}, {"frequency_cm-1": 544, "symmetry": "Au", "allowed_in": "infrared", "gruneisen_parameter": 0.41, "slope_cm-1_per_GPa": 2.4, "kinetic_energy_and_motion": "O 95%; stretches Bi–O and Sc–O"}, {"frequency_cm-1": 639, "symmetry": "Au", "allowed_in": "infrared", "gruneisen_parameter": 1.11, "slope_cm-1_per_GPa": 7.5, "kinetic_energy_and_motion": "O 91%; stretches Sc–O"}, {"frequency_cm-1": 651, "symmetry": "Bg", "allowed_in": "Raman", "gruneisen_parameter": 1.01, "slope_cm-1_per_GPa": 7.0, "kinetic_energy_and_motion": "O 91%; stretches Sc–O"}, {"frequency_cm-1": 662, "symmetry": "Ag", "allowed_in": "Raman", "gruneisen_parameter": 1.02, "slope_cm-1_per_GPa": 7.1, "kinetic_energy_and_motion": "O 100%; stretches Sc–O"}], "bulk_modulus_GPa": 95, "percent_change_of_axes_for_1_percent_of_volume": {"a": 0.31, "b": 0.5, "c": 0.22}}, "ground_state": {"method": "r²SCAN", "program": "dft", "energy_above_hull_meV_per_atom": 25, "magnetic_order": "none"}, "notes_on_the_results": {"notes": ["A separate calculation of its harmonic spectrum, by frozen waves, found no imaginary mode at its own wavevectors.", "The remaining notes are on the crystal's structure and ground state.", "The crystal's relaxation began in space group Cc with 20 atoms in the primitive cell, and ended within 0.03 Å of the higher symmetry of space group C2/c.", "Without spin–orbit coupling, a wide gap in r²SCAN of an oxide of Bi is typically within about 10% of the measured edge of absorption."]}, "run_times": {"this_property": ["r²SCAN relaxation in a fixed cell, 7 runs (20 atoms, 192 k-points): from 23 s (1 step) to 65 s (6 steps) on 16 vCPUs (AMD EPYC), summing to 5.5 min.", "r²SCAN DFPT Γ-point phonons with their ground state, 3 runs (20 atoms, 32 k-points): 48 to 54 s each on 16 vCPUs (AMD EPYC), summing to 2.5 min.", "Together these used 2.1 vCPU-hours."]}}